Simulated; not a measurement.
{"material": "rutile TiO₂ with 1 Sr for Ti and 2 interstitial H in 8 formula units, in the lowest arrangement found, stress-free", "wanted": "its energy against competing phases", "series": ["rutile TiO₂ with 1 Sr for Ti in 8 formula units, made neutral, in the lowest arrangement found, stress-free: what makes it neutral changes", "rutile TiO₂ with 1 M for Ti and 2 interstitial H in 8 formula units, in the lowest arrangement found, stress-free: M changes", "rutile TiO₂ with n times 1 Sr for Ti and 2 interstitial H, in the lowest arrangement found, stress-free: the share changes"], "method": "Plane-wave PAW DFT in VASP 6.6.1 (a patched build, r10 and r13), at 0 K and without spin, in a neutral periodic cell, Ti₇SrH₂O₁₆. It has a cutoff of 600 eV, mostly the GW potentials, a correction for Pulay stress, and 16 k-points, moved a quarter of a step off Γ. The learned potential PET-MAD relaxed all 79 distinct arrangements of the added and missing atoms. It then searched for distortions from 222 shaken starts, and PBEsol relaxed its lowest 4 minima and went on from the lowest. The arrangements had two searches, of which the second and longer favoured symmetric ones, and replaced the first only if PBEsol put it 3 meV per formula unit lower. Each functional relaxed the atoms and the lattice itself, and went on downhill wherever a vibration at Γ was unstable, alone or with a strain, whose stiffness was taken from the learned potential. So only distortions with this cell's period were tried. Since the functionals then had different forms of the rutile cell, PBEsol relaxed another functional's form too. That gave no minimum of this phase over 0.5 meV per formula unit below the one that each functional already had, which may be such a form itself. Each other phase has its own search and relaxations, in a cell and on a k-mesh of its own. HSE06's energies are for the r²SCAN+rVV10 structures, as PBEsol's on a fine k-mesh plus the hybrid's change from it on a coarse one.", "definitions": "A formula unit is that of the undoped host, TiO₂, with its share of any added or missing atoms. Energies have no zero-point or thermal part, and no surfaces. A cell's framework is the bonds of the cations on Ti's sites, up to 1.3 times each one's mean length. The cell counts as its phase while it keeps most of the ideal framework's bonds, gains few others, and keeps roughly its shape, so it may be tilted, distorted, or rebuilt around a dopant. Coordinations are Hoppe's effective ones.", "known_errors": ["Against measurements, where the first method is judged by marks that were set beforehand.", "The enthalpy from undoped rutile to anatase, brookite and α-PbO₂-type TiO₂, in r²SCAN+rVV10, PBEsol, the LDA and HSE06: 3 changes are off by 169%, 287%, 240% and 305% of their mean size (mark 50%); the sign is right in 0, 0, 0 and 0 of 3 (mark 100%). That misses.", "Every method here puts undoped anatase, brookite and α-PbO₂-type TiO₂ below rutile, though all three are measured to lie above it.", "In four cases, finer k-meshes moved these energies by up to 1.5 meV per formula unit (6% of that difference), and HSE06's by up to 4 meV (1% of that one).", "A doped cell is one arrangement, and not an average over them. So the arrangement, and the cell's shape, can decide the sign of a change, and of a trend with the share.", "The learned potential slightly favours polar forms. Of the first 135 cells that were searched again from another seed, two ended lower, by 1 and 4 meV per formula unit. "], "doubts": ["Some of these results are doubtful; see the notes after them."], "the anatase phase's energy over the rutile one's, in meV per formula unit": {"r²SCAN+rVV10": -64.0, "PBEsol": -86.4, "LDA": -85.8, "HSE06": -106.6, "methods_agree_on_the_sign": "yes"}, "changes": {"from": "rutile TiO₂, stress-free", "the anatase phase's energy over the rutile one's, in meV per formula unit": {"r²SCAN+rVV10": -59.7, "PBEsol": -23.6, "LDA": -51.2, "HSE06": -15.3, "methods_agree_on_the_sign": "yes"}}, "each_phase_in_r²SCAN+rVV10": {"rutile": {"space_group": "Cm", "a_b_c_A": [5.03, 4.806, 3.007], "volume_per_formula_unit_A3": 35.93, "mean_bond_A_and_coordination": {"Ti": [1.923, 5.2], "Sr": [2.403, 5.7], "H": [0.97, 1.0]}, "framework's_bonds": {"ideal": 48, "lost": 3, "new": 1}, "largest_shift_from_an_ideal_site_A": 0.53, "HSE06_gap_eV": 4.19}, "anatase": {"space_group": "P2", "a_b_c_A": [3.755, 3.755, 10.644], "volume_per_formula_unit_A3": 37.51, "mean_bond_A_and_coordination": {"Ti": [1.931, 5.6], "Sr": [2.468, 5.9], "H": [0.974, 1.0]}, "framework's_bonds": {"ideal": 48, "lost": 2, "new": 0}, "largest_shift_from_an_ideal_site_A": 1.0, "HSE06_gap_eV": 3.68}}, "notes_on_the_results": {"doubts": ["The rutile cell ends in another form in PBEsol than in the LDA, so their values are for different structures, in which some distances differ by about 0.6 Å or more, even at one volume.", "The rutile cell is partly rebuilt, since in r²SCAN+rVV10 and PBEsol its framework has 1 bond that the ideal phase lacks."]}, "run_times": ["a search with the learned potential PET-MAD, 2 runs (26 atoms): 169 to 205 s each on 16 vCPUs (AMD EPYC, Intel Xeon).", "a search with the learned potential PET-MAD, 2 runs (26 atoms): 272 to 275 s each on 32 vCPUs (AMD EPYC).", "PBEsol relaxation in VASP, 14 runs (26 atoms): 172 to 1,281 s each on 16 vCPUs (AMD EPYC, Intel Xeon).", "PBEsol forces on displaced atoms in VASP, 13 runs (26 atoms): 786 to 1,383 s each on 16 vCPUs (AMD EPYC, Intel Xeon).", "r²SCAN+rVV10 relaxation in VASP, 3 runs (26 atoms): 948 to 1,308 s each on 16 vCPUs (AMD EPYC, Intel Xeon).", "PBEsol permittivity and Born charges by perturbation theory in VASP, 3 runs (26 atoms): 790 to 1,291 s each on 16 vCPUs (AMD EPYC).", "r²SCAN+rVV10 forces on displaced atoms in VASP, 12 runs (26 atoms): 518 to 1,266 s each on 16 vCPUs (AMD EPYC, Intel Xeon).", "LDA relaxation in VASP, 4 runs (26 atoms): 196 to 1,240 s each on 16 vCPUs (AMD EPYC).", "LDA forces on displaced atoms in VASP, 10 runs (26 atoms): 94 to 1,084 s each on 16 vCPUs (AMD EPYC, Intel Xeon).", "r²SCAN+rVV10 relaxation under constant forces in VASP, 5 runs (26 atoms): 819 to 2,207 s each on 16 vCPUs (AMD EPYC, Intel Xeon).", "r²SCAN+rVV10 levels on a fine mesh in VASP (26 atoms): 601 s on 16 vCPUs (AMD EPYC).", "PBEsol relaxation under constant forces in VASP, 2 runs (26 atoms): 240 to 480 s each on 16 vCPUs (AMD EPYC, Intel Xeon).", "PBEsol levels on a fine mesh in VASP, 3 runs (26 atoms): 332 to 393 s each on 16 vCPUs (AMD EPYC).", "LDA permittivity and Born charges by perturbation theory in VASP (26 atoms): 2,421 s on 16 vCPUs (AMD EPYC).", "LDA relaxation under constant forces in VASP, 2 runs (26 atoms): 285 to 667 s each on 16 vCPUs (AMD EPYC).", "LDA levels on a fine mesh in VASP (26 atoms): 206 s on 16 vCPUs (AMD EPYC).", "HSE06 single point in VASP, 2 runs (26 atoms): 558 to 706 s each on 32 vCPUs (AMD EPYC, Intel Xeon).", "dielectric-dependent hybrid single point in VASP (26 atoms): 756 s on 32 vCPUs (AMD EPYC)."]}